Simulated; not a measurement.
{"formula": "CaNiSi2", "space_group": "P6_3/mmc", "property": "orbital make-up of the electronic states", "method": {"name": "r²SCAN, with Löwdin's projections of the states", "program": "our DFT code", "known_error": "In our tests on 61 crystals, our DFT code and VASP agreed within 0.05 eV on a centre and 1 point on a share nine times in ten, but another choice of orbitals often changes a share by 10 to 60% of itself, and typically moves a centre by 0.1 eV, or by 0.3 for an early metal's d and 0.7 for a metal's p."}, "notes": ["Our DFT code projects the states on free atoms' orbitals, made orthogonal by Löwdin's method, and our own script averages over energy, so counts and shares are approximate.", "A shell's centre is the mean energy of the middle 80% of its filled states, over all its element's atoms, and its marks are the means around their 10% and 90% points. Its count includes its share of the bonds, so a formally empty shell has one too.", "Energies are from the Fermi level, and states are counted down to −12 eV, or −17 for Si 3p. A shell may have gaps between its marks, so its centre is a mean and needn't be a level. Weight in a distant band can pull a mark far out, and the centre too.", "Densities of states are of both spins, and are converged to about 5%, except beside narrow peaks and in dips. Those at the Fermi level are averaged over about 0.1 eV, so beside a steep edge they take in its tail.", "The rest of the states lies in shells that aren't named, such as most elements' outer s, or in no orbital, as between the atoms. Most metals' empty p shells aren't projected on, so their neighbours' counts and shares take in part of that weight.", "The empty d shell of Ca is projected on for the shares, and not for the counts.", "The d shell of Ca is wide enough to take in part of the neighbours' states, so its weight at the Fermi level can be too high."], "structure": {"cell": {"a": 3.856, "c": 10.703}, "sites": [["Ca", "2c", "1/3", "2/3", 0.25], ["Ni", "2a", 0, 0, 0], ["Si", "4f", "1/3", "2/3", 0.5612]], "relaxed_in": "r²SCAN", "starting_structure": "a calculated one from the Alexandria database"}, "values": {"filled_shells": {"Ni 3d": {"electrons_per_atom": 8.9, "centre_eV": -2.78, "lower_mark_eV": -4.6, "upper_mark_eV": -1.4}, "Si 3p": {"electrons_per_atom": 3.2, "centre_eV": -3.75, "lower_mark_eV": -8.1, "upper_mark_eV": -0.9}}, "states_at_the_fermi_level_per_eV_per_atom": 0.3, "mean_states_per_eV_per_atom_in_ranges_from_the_fermi_level": {"−1.5 to 0 eV": 0.47, "−0.3 to 0 eV": 0.34, "0 to 0.3 eV": 0.29, "0 to 1.5 eV": 0.28}, "shares_at_the_fermi_level_percent": {"Si 3p": 43, "Ca 3d": 23, "Ni 3d": 22, "the rest": 12}, "states_at_the_fermi_level_per_eV_per_atom_of_its_element": {"Ca 3d": 0.28, "Ni 3d": 0.26, "Si 3p": 0.26}}, "ground_state": {"method": "r²SCAN", "program": "our DFT code", "energy_above_hull_meV_per_atom": 14, "magnetic_order": "none"}, "notes_on_the_results": {"notes": ["Within 1.5 eV of the Fermi level the density of states, per eV and atom and averaged over about 0.1 eV, is highest (0.70) at −1.35 eV. Within 1.5 eV of the Fermi level it is lowest (0.23) at +0.90 eV.", "The remaining notes are on the crystal's structure and ground state.", "The crystal lies 14 meV per atom above another structure of this formula, one built by analogy with a form of CaNiGe₂, in space group Cmcm."]}, "run_times": {"this_property": ["Our DFT code, r²SCAN single point with density of states, 2 runs (8 atoms, 484 k-points, 2,400-point k-mesh for the density of states): 15 to 33 s each on 4 vCPUs.", "Of these, the runs added for the analysis of the shells (methods run: r²SCAN) used 60 vCPU-seconds.", "Of these, the runs added for the analysis of the Fermi level (methods run: r²SCAN) used 2.2 vCPU-minutes.", "A calculation may also rest on runs that weren't added for it."]}}